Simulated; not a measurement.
{"formula": "CuBe2GaS4", "space_group": "I-42m", "property": "Raman spectrum", "method": {"name": "harmonic modes at Γ, from force constants, Born charges and Raman tensors by perturbation theory in r²SCAN, with Placzek's formula for a powder's areas at 532 nm and 300 K, off resonance", "program": "The DFT code, with our own scripts for the modes, their symmetries and their areas", "known_error": "In our tests on 40 insulators, half of 110 measured Raman lines were met within 1.4%, and nine in ten within 7%; the line of largest area was the one that is measured strongest in 8 of 10 crystals (whose spectra we took from memory), and no efficiency was set against a measured one."}, "notes": ["Strongest means of largest area. Widths aren't calculated, and a narrow line may stand taller.", "Only a few kinds of bond are examined in naming a mode's motion, so it may also stretch others.", "Copper's filled 3d levels lie too high in r²SCAN, which often makes the gap far too narrow, so the electrons' response may be several times too large.", "Stability away from Γ wasn't calculated.", "The remaining notes are on the crystal's structure and ground state.", "r²SCAN puts Cu's and Ag's filled d levels too high, so such a compound's gap is typically 0.6 to 1.1 eV too narrow, and can close."], "caution": "Some of these results are doubtful; see the notes after them.", "structure": {"cell": {"a": 5.076, "c": 10.202}, "sites": [["Cu", "2a", 0, 0, 0], ["Be", "4d", 0, 0.5, 0.25], ["Ga", "2b", 0, 0, 0.5], ["S", "8i", 0.2495, 0.2495, 0.1363]], "relaxed_in": "r²SCAN", "starting_structure": "a calculated one, made by putting other elements into a structure from the Materials Project or the Crystallography Open Database and relaxing it with the learned potential PET-OMat"}, "values": {"lines_allowed_by_symmetry": 14, "strongest_line_cm-1": 366, "strongest_line_percent_of_area": 40, "strongest_line_efficiency_1e-9_per_cm_per_sr": 860, "total_efficiency_1e-9_per_cm_per_sr": 2100, "lines": [{"frequency_cm-1": 126, "symmetry": "B2", "area_percent_of_strongest": "<1", "kinetic_energy_and_motion": "Cu 56%, Ga 32%"}, {"frequency_cm-1": 128, "symmetry": "E", "area_percent_of_strongest": 3, "kinetic_energy_and_motion": "Cu 64%, S 24%"}, {"frequency_cm-1": 173, "symmetry": "E", "area_percent_of_strongest": 42, "kinetic_energy_and_motion": "Ga 46%, S 42%"}, {"frequency_cm-1": 263, "symmetry": "B1", "area_percent_of_strongest": 4, "kinetic_energy_and_motion": "S 75%, Be 25%"}, {"frequency_cm-1": 263, "symmetry": "B2", "area_percent_of_strongest": 19, "kinetic_energy_and_motion": "S 52%, Ga 26%, Cu 20%; stretches Cu–S"}, {"frequency_cm-1": 288, "symmetry": "E", "area_percent_of_strongest": 12, "kinetic_energy_and_motion": "S 84%; stretches Cu–S"}, {"frequency_cm-1": 328, "symmetry": "A1", "area_percent_of_strongest": 32, "kinetic_energy_and_motion": "S 100%; stretches Cu–S"}, {"frequency_cm-1": 361, "symmetry": "E", "area_percent_of_strongest": 15, "kinetic_energy_and_motion": "S 79%, Ga 21%"}, {"frequency_cm-1": 366, "symmetry": "A1", "area_percent_of_strongest": 100, "kinetic_energy_and_motion": "S 100%"}, {"frequency_cm-1": 402, "symmetry": "B2", "area_percent_of_strongest": 19, "kinetic_energy_and_motion": "S 82%, Ga 16%"}, {"frequency_cm-1": 439, "symmetry": "B1", "area_percent_of_strongest": "<1", "kinetic_energy_and_motion": "Be 75%, S 25%; stretches Be–S"}, {"frequency_cm-1": 485, "symmetry": "E", "area_percent_of_strongest": "<1", "kinetic_energy_and_motion": "Be 79%, S 20%; stretches Be–S"}, {"frequency_cm-1": 512, "symmetry": "E", "area_percent_of_strongest": "<1", "kinetic_energy_and_motion": "Be 94%; stretches Be–S"}, {"frequency_cm-1": 558, "symmetry": "B2", "area_percent_of_strongest": "<1", "kinetic_energy_and_motion": "Be 91%; stretches Be–S"}], "optical_modes_by_where_symmetry_allows_them": {"Raman": "2A1 + 2B1", "Raman and infrared": "4B2 + 6E", "neither Raman nor infrared": "A2"}, "mean_electronic_permittivity": 5.99}, "ground_state": {"method": "r²SCAN", "program": "dft", "energy_above_hull_meV_per_atom": 27, "magnetic_order": "none"}, "notes_on_the_results": {"notes": ["In the vibration at 366 cm⁻¹, with the largest move of an atom taken as 0.1 Å, the first-order changes of length include +0.05 Å for Be–S (2.14 Å long) and −0.09 Å for Ga–S (2.27 Å long).", "With a least direct gap of only 2.80 eV in r²SCAN, the Raman strengths are rough, and in our test a gap of 1.2 eV gave ZnO the wrong strongest line. They grow fast as a gap narrows, so any error in the gap shows in them, and a laser of 2.33 eV that is near the real gap, or above it, gives other strengths, by resonance.", "Polar modes are given at their transverse frequencies, with only the Raman area that is scattered within about 15 cm⁻¹ of those. Their longitudinal and oblique waves scatter at other frequencies, up to 609 cm⁻¹, and are left out of the lines, the total and the shares."]}, "run_times": {"this_property": ["r²SCAN DFPT Γ-point phonons, permittivity and Born charges with their ground state (8 atoms, 128 k-points, further k-points of its own for the field's response): 17 s on 16 vCPUs (AMD EPYC).", "r²SCAN DFPT Raman tensors and χ⁽²⁾ with their ground state (8 atoms, 5×5×5 k-mesh, further k-points of its own for the field's response): 46 s on 16 vCPUs (AMD EPYC).", "Together these used 17 vCPU-minutes."]}}